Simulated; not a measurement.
{"formula": "Li2CaUF8", "space_group": "I-4", "property": "refractive index and optical absorption", "method": {"name": "r²SCAN+U by independent particles, moved to HSE06's gap, without excitons, local fields, phonons or spin–orbit coupling", "program": "dft", "known_error": "We have no test on magnets, and in our tests on 54 other crystals with direct gaps over 1.2 eV, it missed the refractive index measured below the gap by 3% on average."}, "notes": ["In a magnet one shift for all transitions is crude, and those within an ion's own shell, which colour many such crystals, are missing. Its magnetic order, with its orbitals, has less symmetry than the given structure, and so adds to any difference between polarisations. Domains, or warmth, would average that part out. With uranium, spin–orbit coupling could lower the edge by anything from almost nothing to about 1.2 eV, and no value from this spectrum is corrected for that. If p, d or f levels of uranium form a band edge, spin–orbit coupling mixes them, which can brighten a weak or forbidden transition, though not one that parity forbids, and can shrink the spread between polarisations. r²SCAN+U misplaces the f levels of uranium, so the transitions from or to them are unreliable.", "Spin–orbit coupling, which is left out, splits a partly filled f shell, and may change the gap and this spectrum markedly.", "The onsets share the error of HSE06's gap. We have no test on such magnets, and in our tests on four magnetic dioxides of actinides HSE06 missed the measured gap by 0.3 eV on average.", "Coordinates of k are in the reciprocal axes of the conventional cell.", "The remaining notes are on the crystal's structure and ground state.", "The ground state's moments on uranium are the spins alone, without the orbital moments that spin–orbit coupling brings. The real moments on uranium, and their order, may be quite different, or they may vanish.", "In our tests on UO₂, CeO₂ and CeF₃, the gap in r²SCAN+U was about 1 to 3 eV too narrow (against the measured gaps in Chen and Kaltsoyannis, J. Phys. Chem. C 126, 11426, 2022; Lukens et al., Chemical Science, 2023; and Itoh et al., Journal of Luminescence, 2009).", "With spin–orbit coupling a gap in r²SCAN+U is usually too narrow, so it needn't be nearer the real one than the gap without.", "r²SCAN+U can choose the wrong magnetic order, or give one to a crystal that really has none."], "caution": "The crystal's structure or ground state is in some doubt; see the notes after the results.", "structure": {"cell": {"a": 5.215, "c": 10.992}, "sites": [["Li", "2a", 0, 0, 0], ["Li", "2c", 0, 0.5, 0.25], ["Ca", "2b", 0, 0, 0.5], ["U", "2d", 0, 0.5, 0.75], ["F", "8g", 0.1591, 0.2744, 0.9156], ["F", "8g", 0.1645, 0.778, 0.3274]], "relaxed_in": "r²SCAN+U (U = 1 eV on uranium)", "starting_structure": "a calculated one, made by putting other elements into a structure from the Materials Project or the Crystallography Open Database and relaxing it with the learned potential PET-OMat"}, "values": {"refractive_index_at_long_wavelengths": 1.51, "electronic_permittivity": 2.28, "refractive_index_at_589_nm": 1.52, "refractive_index_at_589_nm_by_polarisation": {"across c": 1.51, "along c": 1.54}, "birefringence_at_long_wavelengths": 0.026, "birefringence_at_589_nm": 0.028, "abbe_number": 76, "onset_of_direct_absorption_at_1_per_μm_eV": 4.83, "onset_above_band_gap_eV": 1.39, "onset_of_direct_absorption_at_10_per_μm_eV": 7.06, "direct_absorption_at_589_nm_per_μm": 0, "efficiency_of_an_ideal_solar_cell_0.5_μm_thick_by_direct_absorption_percent": 0.1}, "ground_state": {"method": "r²SCAN+U", "program": "dft", "energy_above_hull_meV_per_atom": 4, "magnetic_order": "ferromagnetic", "kind_of_order_is_decided_in_this_method": false}, "notes_on_the_results": {"notes": ["Every transition is moved up by 1.59 eV, which makes the least direct gap 3.45 eV, as in HSE06. That is also its band gap, to within 0.02 eV.", "The transition across r²SCAN+U's least direct gap, at the zone-boundary point k = (0.5, 0, 0.5), is forbidden or nearly so: its Kane energy 2|p|²/m is under 0.01 eV. No transition at that point up to 3.0 eV higher has a mean Kane energy of 1 eV.", "Direct absorption that is under 1 per μm, but can still matter in a thick piece, begins at the least direct gap of 3.45 eV.", "Some polarisation reaches 1 per μm at 3.97 eV, and each has done so by 5.01 eV. But they don't all reach it at once until 6.93 eV. By axis, it is first reached at 6.88 eV across c and 3.98 eV along c.", "Up to 10 eV, the mean ε₂, smoothed by 0.1 eV, has peaks of 0.73 at 7.2 eV and 1.2 at 8.5 eV.", "The remaining notes are on the crystal's structure and ground state.", "The magnetic order is undecided, since the lowest states are too close to rank with confidence.", "An order of the f orbitals strains the crystal by up to 0.5% and shifts atoms by up to 0.04 Å, which is averaged out in the structure that is given."]}, "run_times": {"this_property": ["HSE06 single point with band energies, 2 runs (12 atoms, 4×4×4 k-mesh, bands at 2 k-points, spin-polarised): 2.3 to 11 min each on 16 vCPUs.", "PBEsol+U single point, 2 runs (12 atoms, 3×3×3 k-mesh, spin-polarised): 16 to 73 s each on 4 vCPUs (Intel Xeon).", "PBEsol+U search for the lowest filling of the orbitals (12 atoms, 3×3×3 k-mesh, spin-polarised, light settings): 1.8 min on 4 vCPUs (Intel Xeon Platinum 8488C).", "r²SCAN+U single point with independent-particle optics, 2 runs (12 atoms, 288 k-points, spin-polarised): 90 s (1 k-point for the optics, 35 empty bands) and 5.8 min (51 empty bands, k·p interpolation between the k-points) on 16 vCPUs (AMD EPYC).", "Together these used 5.6 vCPU-hours."]}}